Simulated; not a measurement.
{"material": "amorphous SiO₂/largely crystalline HfO₂ with an oxide layer of 75% Sc and 25% Nb", "family": "dipole layers between amorphous silica and largely crystalline hafnia", "design": {"dopant": "Sc", "codopant": "Nb", "share": 25}, "added_cations_1e14_per_cm2": {"Nb": 1.81, "Sc": 5.44}, "method": "Learned potentials made this structure. NEP89 quenched the two films, and PET-MAD relaxed them, and then, with every mass set to 25 u, melted the middle of the stack at 5000 K, held it at 3200 K for 4.5 ps, cooled it to 1400 K in 9 ps and then to 100 K, and relaxed it. r²SCAN at 500 eV (PAW, Γ point, dipole correction) then relaxed it for up to 12 steps, towards 0.12 eV/Å. Atoms tagged 0 stayed where the potentials put them, and those tagged 2 moved as one body. The undoped stacks' and crystalline oxides' values were calculated beforehand in the DFT code, with the same PAW files. A threshold shift is the vacuum step of a blank, which is the same stack with a layer of HfO₂, less this stack's.", "check_against_measurements": "This method missed its check: for six elements, differences between mean shifts were 0.32 V off, where 0.25 was allowed and predicting no change gives 0.44. That supports a large change's direction, and not its size. The other quantities are unchecked. No measured shift was compared for Nb. Measured with Sc alone, in other stacks: −0.05 V for a whole film of its oxide, with fixed charge taken out (Adachi et al., ECS Transactions 11(4), 157, 2007).", "limits": "There is no silicon channel, gate metal or fixed charge, and the layer was put at the interface by hand. The potentials have no explicit long-range electrostatics. PET-MAD's energies favour large dipoles more than r²SCAN's do, so it probably exaggerates differences between layers. The slab's free faces can set its gap. The melt's height is fixed by an assumed volume for each oxide, which the added thickness mostly repeats.", "note": "This is one small glass. Its step scatters from glass to glass by 0.6 to 1.2 V, depending on the layer, so only the mean of many is a prediction. A state's shares are as the DFT code divides it among the atoms, and another division would give other shares.", "zero_of_the_shifts": "The blank only adds HfO₂ to HfO₂, which should shift nothing, yet its vacuum step lies 0.26 ± 0.05 V from that of the stack with no layer, for an unknown cause. So the zero of these shifts is unsure by about that much, and those from the blank were mostly more negative than the measured ones. This layer's mean shift is negative from the blank and positive from the stack with no layer, so the calculation doesn't show which way it moves a threshold.", "threshold_shift_of_all_cells_V": {"mean": -0.209, "standard_error": 0.058, "cells": 128, "mean_from_the_stack_with_no_layer": 0.055}, "r2SCAN": {"vacuum_step_hafnia_less_silica_eV": -1.502, "slab_gap_eV": 3.838, "highest_filled_state_shares": {"O": 0.95, "Si": 0.03, "Hf": 0.0, "Sc": 0.02, "Nb": 0.0}, "lowest_empty_state_shares": {"O": 0.34, "Si": 0.01, "Hf": 0.01, "Sc": 0.05, "Nb": 0.58}, "threshold_shift_V": -0.327, "largest_force_left_eV_per_angstrom": 0.078, "dopants": {"Nb": {"effective_coordination_number": 3.77, "oxygen_bond_angstrom": 1.849, "share_of_its_oxygens_on_Si": 0.38, "share_of_its_oxygens_on_Hf": 0.25}, "Sc": {"effective_coordination_number": 4.67, "oxygen_bond_angstrom": 2.051, "share_of_its_oxygens_on_Si": 0.33, "share_of_its_oxygens_on_Hf": 0.58}}, "Si_O_Si_bridges": 42, "oxygens_on_one_Si": 12, "O_O_bonds": 0}, "structure_from_the_learned_potentials": {"cell_angstrom": [10.5, 10.5, 29.0], "elements": "O O Si O O Si O O O O Si Si O Si O O Si Si Si O Si O O O Si Si O O O O Si Si O O O O Si O O O O O Si O Si Si O Si O O O O Si O O O O O O O O Si O Si Si Si O O Si O O O O O Hf O O O O O O Hf Hf Hf Hf O Hf Hf O O O O O O O Hf O Hf O O O O O O Hf O Hf Hf O O Hf O Hf O O O O O Hf Hf Hf O O Hf O O O Hf O O O Hf Hf O O Hf O O O O Hf Hf O O O O Sc O Sc O Sc O Sc O O Sc O O O O Nb Sc Nb O O O", "tags": "1001110011011110011100101001010001101000000101000011000101100111111101012112212121111221111122222121122112221122212211111111222211122122121122221111111111111111111111", "positions_angstrom": [[1.232, 10.112, 12.762], [4.109, 6.675, 7.389], [1.584, 4.051, 7.912], [8.77, 6.007, 16.33], [7.838, 1.389, 11.265], [2.249, 7.008, 12.692], [2.352, 7.379, 5.636], [8.678, 5.124, 7.529], [2.14, 3.836, 11.956], [8.899, 3.283, 9.622], [1.629, 8.667, 6.357], [8.096, 2.985, 11.003], [3.655, 0.453, 12.636], [1.571, 9.345, 9.319], [5.504, 0.459, 10.764], [1.655, 8.47, 7.983], [7.398, 9.168, 8.445], [2.731, 9.866, 13.343], [7.007, 0.014, 11.127], [2.622, 5.969, 13.868], [3.836, 0.393, 6.214], [2.869, 3.189, 7.444], [10.349, 4.991, 13.841], [0.127, 3.354, 7.748], [5.06, 3.025, 13.678], [7.943, 5.652, 6.165], [7.91, 9.407, 5.345], [0.568, 8.825, 10.459], [6.96, 10.434, 7.525], [1.418, 0.432, 8.822], [5.672, 6.67, 7.809], [6.789, 10.482, 5.904], [5.194, 10.15, 5.664], [9.304, 9.37, 12.361], [3.108, 9.61, 9.845], [5.534, 3.272, 6.571], [0.314, 8.985, 12.058], [0.074, 8.82, 5.869], [6.182, 8.06, 8.505], [6.534, 6.389, 6.478], [7.602, 4.289, 5.293], [2.514, 9.981, 5.962], [3.943, 3.288, 6.215], [3.365, 1.733, 10.211], [9.007, 8.393, 6.071], [4.317, 1.322, 11.462], [3.984, 0.674, 7.82], [2.973, 6.073, 6.383], [8.116, 2.613, 7.196], [3.692, 1.853, 5.46], [1.288, 0.838, 17.988], [1.833, 4.424, 9.462], [9.042, 3.619, 8.044], [3.614, 4.779, 5.561], [7.008, 1.477, 5.26], [6.344, 6.397, 11.233], [8.846, 6.849, 5.518], [5.897, 4.419, 13.744], [10.112, 8.745, 15.17], [8.65, 8.45, 7.67], [5.913, 5.393, 8.777], [3.04, 0.613, 9.118], [6.799, 9.465, 12.42], [9.545, 3.513, 13.805], [2.639, 4.8, 10.796], [5.803, 5.077, 10.371], [7.104, 9.517, 18.787], [4.251, 4.81, 10.607], [7.038, 2.917, 6.03], [7.686, 9.626, 9.949], [1.665, 5.462, 7.134], [4.764, 2.694, 12.124], [0.436, 6.008, 23.734], [6.312, 4.456, 18.685], [2.426, 4.408, 19.546], [8.076, 7.749, 21.725], [5.356, 0.754, 21.92], [3.811, 4.264, 18.088], [8.121, 2.497, 23.679], [5.341, 10.162, 16.469], [0.431, 2.508, 23.739], [10.0, 6.646, 14.903], [2.768, 7.974, 19.522], [10.329, 5.785, 17.872], [8.232, 7.765, 19.588], [0.429, 9.51, 23.74], [6.828, 4.248, 23.306], [5.075, 5.968, 18.193], [8.898, 3.46, 12.303], [3.931, 9.575, 20.062], [3.965, 6.144, 19.985], [3.834, 1.045, 17.967], [8.076, 4.246, 21.721], [8.12, 9.494, 23.685], [5.355, 4.254, 21.916], [1.578, 7.759, 23.311], [0.106, 0.756, 21.923], [7.966, 0.642, 19.597], [2.826, 7.765, 21.724], [1.386, 9.563, 20.0], [9.275, 0.714, 18.053], [8.076, 0.745, 21.727], [5.355, 7.757, 21.918], [9.271, 2.407, 20.076], [5.153, 2.66, 18.366], [0.104, 7.758, 21.924], [4.24, 2.504, 22.206], [6.827, 7.749, 23.309], [0.835, 6.314, 16.287], [5.631, 5.622, 16.304], [1.576, 0.758, 23.314], [8.125, 5.993, 23.68], [9.492, 2.503, 22.208], [3.981, 2.499, 20.107], [5.679, 2.502, 23.734], [2.872, 9.51, 23.684], [4.333, 7.943, 17.707], [1.464, 6.252, 19.301], [0.189, 9.621, 18.42], [3.436, 9.871, 16.807], [0.024, 2.433, 18.443], [5.367, 7.238, 13.879], [8.405, 3.511, 14.941], [2.661, 0.84, 19.661], [2.827, 4.256, 21.72], [2.877, 6.009, 23.675], [2.874, 2.512, 23.682], [9.494, 6.002, 22.208], [6.674, 2.116, 19.577], [1.443, 2.548, 19.905], [8.582, 0.782, 14.608], [9.49, 9.505, 22.211], [6.825, 0.749, 23.311], [6.425, 2.515, 16.809], [5.683, 6.002, 23.73], [4.244, 6.005, 22.202], [9.05, 5.898, 19.95], [0.106, 4.253, 21.922], [9.699, 7.831, 18.205], [9.289, 9.525, 20.123], [1.581, 4.256, 23.309], [4.239, 9.506, 22.209], [5.678, 9.502, 23.737], [2.826, 0.763, 21.727], [7.318, 9.142, 15.436], [2.822, 9.972, 14.958], [7.95, 4.013, 19.676], [3.13, 8.367, 12.824], [6.76, 0.951, 15.593], [5.725, 1.683, 14.225], [7.486, 4.354, 16.385], [6.73, 3.831, 10.768], [4.547, 5.503, 14.645], [9.029, 3.941, 17.927], [0.67, 7.544, 12.835], [1.786, 3.903, 13.811], [1.953, 8.758, 17.728], [1.059, 4.11, 18.001], [0.332, 2.583, 14.072], [6.783, 7.019, 18.481], [8.738, 9.537, 14.253], [6.345, 8.612, 17.146], [6.674, 7.527, 12.716], [3.701, 3.517, 14.505], [2.35, 6.368, 11.217], [8.234, 7.226, 13.64]]}, "structure_after_r2SCAN": {"cell_angstrom": [10.5, 10.5, 29.0], "elements": "O O Si O O Si O O O O Si Si O Si O O Si Si Si O Si O O O Si Si O O O O Si Si O O O O Si O O O O O Si O Si Si O Si O O O O Si O O O O O O O O Si O Si Si Si O O Si O O O O O Hf O O O O O O Hf Hf Hf Hf O Hf Hf O O O O O O O Hf O Hf O O O O O O Hf O Hf Hf O O Hf O Hf O O O O O Hf Hf Hf O O Hf O O O Hf O O O Hf Hf O O Hf O O O O Hf Hf O O O O Sc O Sc O Sc O Sc O O Sc O O O O Nb Sc Nb O O O", "tags": "1001110011011110011100101001010001101000000101000011000101100111111101012112212121111221111122222121122112221122212211111111222211122122121122221111111111111111111111", "positions_angstrom": [[1.261, 10.225, 12.658], [4.109, 6.675, 7.389], [1.584, 4.051, 7.912], [8.516, 6.237, 16.088], [7.924, 1.453, 11.254], [2.16, 7.078, 12.653], [2.352, 7.379, 5.636], [8.678, 5.124, 7.529], [2.125, 3.864, 11.963], [8.888, 3.366, 9.631], [1.629, 8.667, 6.357], [8.088, 3.062, 11.007], [3.738, 0.454, 12.577], [1.59, 9.375, 9.306], [5.575, 0.632, 10.732], [1.655, 8.47, 7.983], [7.398, 9.168, 8.445], [2.735, 9.927, 13.262], [7.05, 0.114, 11.101], [2.499, 6.048, 13.851], [3.836, 0.393, 6.214], [2.869, 3.189, 7.444], [10.297, 5.076, 13.857], [0.127, 3.354, 7.748], [5.025, 3.05, 13.824], [7.943, 5.652, 6.165], [7.91, 9.407, 5.345], [0.556, 8.885, 10.434], [6.96, 10.434, 7.525], [1.452, 0.465, 8.827], [5.672, 6.67, 7.809], [6.789, 10.482, 5.904], [5.194, 10.15, 5.664], [9.281, 9.56, 12.316], [3.128, 9.631, 9.846], [5.534, 3.272, 6.571], [0.271, 9.125, 12.02], [0.074, 8.82, 5.869], [6.182, 8.06, 8.505], [6.534, 6.389, 6.478], [7.602, 4.289, 5.293], [2.514, 9.981, 5.962], [3.943, 3.288, 6.215], [3.406, 1.788, 10.216], [9.007, 8.393, 6.071], [4.371, 1.433, 11.477], [3.984, 0.674, 7.82], [2.973, 6.073, 6.383], [8.116, 2.613, 7.196], [3.692, 1.853, 5.46], [0.728, 1.198, 17.958], [1.825, 4.427, 9.46], [9.042, 3.619, 8.044], [3.614, 4.779, 5.561], [7.008, 1.477, 5.26], [6.326, 6.43, 11.168], [8.846, 6.849, 5.518], [5.927, 4.404, 14.082], [9.888, 8.918, 15.031], [8.65, 8.45, 7.67], [5.913, 5.393, 8.777], [3.069, 0.644, 9.141], [6.798, 9.613, 12.424], [9.496, 3.599, 13.814], [2.604, 4.828, 10.798], [5.774, 5.092, 10.359], [6.693, 9.723, 18.724], [4.221, 4.86, 10.634], [7.038, 2.917, 6.03], [7.669, 9.649, 9.95], [1.665, 5.462, 7.134], [4.77, 2.78, 12.241], [-0.061, 6.34, 23.626], [5.679, 4.724, 18.869], [1.967, 4.694, 19.42], [7.579, 8.081, 21.617], [4.859, 1.086, 21.812], [3.321, 4.597, 17.905], [7.623, 2.829, 23.571], [5.186, 10.478, 16.574], [-0.066, 2.84, 23.631], [9.891, 6.832, 14.776], [2.27, 8.289, 19.446], [9.882, 6.102, 17.765], [7.815, 8.078, 19.508], [-0.068, 9.843, 23.632], [6.331, 4.58, 23.198], [4.638, 6.248, 18.14], [8.826, 3.59, 12.321], [3.448, 9.898, 19.941], [3.49, 6.482, 19.881], [3.342, 1.338, 17.835], [7.579, 4.578, 21.613], [7.623, 9.826, 23.577], [4.858, 4.586, 21.808], [1.081, 8.091, 23.203], [-0.392, 1.088, 21.815], [7.472, 0.918, 19.488], [2.329, 8.097, 21.616], [0.894, 9.856, 19.9], [8.691, 1.044, 17.868], [7.579, 1.078, 21.619], [4.858, 8.089, 21.81], [8.742, 2.717, 19.967], [4.678, 2.968, 18.213], [-0.394, 8.09, 21.816], [3.743, 2.836, 22.098], [6.33, 8.081, 23.202], [0.568, 6.627, 16.29], [5.354, 5.924, 16.279], [1.079, 1.09, 23.206], [7.628, 6.325, 23.572], [8.994, 2.835, 22.1], [3.46, 2.857, 19.961], [5.182, 2.834, 23.626], [2.374, 9.842, 23.576], [3.999, 8.231, 17.546], [1.002, 6.564, 19.217], [-0.258, 9.941, 18.288], [3.255, 10.068, 16.763], [-0.51, 2.775, 18.353], [5.303, 7.255, 13.743], [8.404, 3.555, 14.99], [2.163, 1.168, 19.535], [2.33, 4.589, 21.612], [2.38, 6.341, 23.567], [2.377, 2.844, 23.574], [8.996, 6.335, 22.1], [6.13, 2.308, 19.413], [0.928, 2.884, 19.814], [8.455, 0.939, 14.636], [8.992, 9.838, 22.103], [6.328, 1.081, 23.203], [6.073, 2.901, 16.728], [5.186, 6.334, 23.622], [3.746, 6.337, 22.094], [8.622, 6.209, 19.871], [-0.392, 4.585, 21.814], [9.247, 8.146, 18.074], [8.86, 9.864, 20.008], [1.084, 4.588, 23.201], [3.742, 9.838, 22.101], [5.181, 9.834, 23.629], [2.329, 1.095, 21.619], [7.098, 9.292, 15.366], [2.786, 10.038, 14.869], [7.456, 4.364, 19.571], [3.083, 8.406, 12.765], [6.719, 1.182, 15.791], [5.658, 1.683, 14.324], [7.176, 4.592, 16.048], [6.679, 3.837, 10.78], [4.416, 5.619, 14.611], [8.518, 4.311, 17.842], [0.602, 7.667, 12.806], [1.715, 3.966, 13.807], [1.582, 9.165, 17.648], [0.572, 4.415, 17.905], [0.274, 2.649, 14.029], [6.396, 7.232, 18.43], [8.499, 9.73, 14.157], [6.053, 8.771, 17.024], [6.586, 7.642, 12.583], [3.627, 3.6, 14.525], [2.264, 6.392, 11.203], [8.126, 7.32, 13.47]]}, "run_times": ["melt and quench of 2 cells with the learned potential PET-MAD, 64 runs (166 atoms): 2,977 to 4,756 s each on 4 vCPUs (AMD EPYC, Intel Xeon).", "r²SCAN relaxation, 128 runs (166 atoms): 106 to 1,069 s each on 16 vCPUs (AMD EPYC, Intel Xeon).", "HSE06 single point, 4 runs (166 atoms): 467 to 502 s each on 16 vCPUs (AMD EPYC)."]}